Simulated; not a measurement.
{"formula": "Sr3Mg5Zn6", "space_group": "Immm", "property": "relaxed structure and formation energy", "method": {"name": "r²SCAN", "program": "dft", "known_error": "On alloys and other crystals with few anions or none in our tests, it missed measured formation enthalpies by 0.05 eV per atom and volumes by 1.5% on average. Its competing phases and elements may have used any of our builds. Put on one zero, their energies agreed within 0.13 meV per atom in nine of ten, but about one magnetic run in fifty ended in another state."}, "notes": ["A learned potential took the relaxation's first steps, and DFT finished it. No distortion of lower symmetry was looked for, except any that an order of spins or orbitals brings, so the crystal may be unstable against one.", "The hull is built from a list of measured and predicted phases of these elements, in the same method. Most of those were relaxed by a learned potential and then loosely by DFT, which in a few left the potential's cell as it was.", "The states at the Fermi level are averaged over about 0.1 eV.", "A label such as Sr1 counts that element's sites, in the structure's order.", "The formation energy is relative to fcc Sr (ferromagnetic in r²SCAN, unlike the real metal; the moments lower that metal by about 8 meV per Sr atom), hcp Mg and hcp Zn.", "Our list of phases has no other structure of this formula, so none was compared."], "structure": {"cell": {"a": 4.485, "b": 10.862, "c": 13.641}, "sites": [["Sr", "2a", 0, 0, 0], ["Sr", "4i", 0, 0, 0.3135], ["Mg", "2d", 0.5, 0, 0.5], ["Mg", "8l", 0, 0.327, 0.3173], ["Zn", "4h", 0, 0.2079, 0.5], ["Zn", "8l", 0, 0.2836, 0.1015]], "relaxed_in": "r²SCAN", "before_relaxation": {"source": "a calculated one from the Alexandria database", "space_group": "Immm", "cell": {"a": 4.559, "b": 10.68, "c": 13.867}, "sites": [["Sr", "2a", 0, 0, 0], ["Sr", "4i", 0, 0, 0.3162], ["Mg", "2d", 0.5, 0, 0.5], ["Mg", "8l", 0, 0.3351, 0.3176], ["Zn", "4h", 0, 0.2133, 0.5], ["Zn", "8l", 0, 0.282, 0.1055]]}}, "values": {"formation_energy_eV_per_atom": -0.16, "energy_above_hull_meV_per_atom": 25, "cohesive_energy_eV_per_atom": 1.79, "band_gap_eV": 0.0, "states_at_fermi_level_per_eV_per_atom": 0.43, "unenhanced_sommerfeld_coefficient_mJ_per_K2_per_mol_of_atoms": 1.01, "density_g_per_cm3": 3.88, "volume_Å3_per_atom": 23.74, "magnetic_order": "none", "dimensions_of_bonding": 3, "is_polar": false, "nearest_neighbours_Å": {"Zn–Zn": 2.64, "Mg–Zn": 2.73, "Sr–Zn": 3.38, "Sr–Mg": 3.39}, "neighbours": {"Sr1": "8 Zn (4 at 3.38 and 4 at 3.89 Å), 8 Mg at 3.84 Å and 2 Sr at 4.28 Å", "Sr2": "8 Mg (2 at 3.39, 4 at 3.43 and 2 at 3.55 Å), 6 Zn (2 at 3.40 and 4 at 3.45 Å) and 1 Sr at 4.28 Å [2 more Zn at 4.22 Å]", "Mg1": "8 Zn (4 at 2.73 and 4 at 3.18 Å) and 4 Sr at 3.39 Å", "Mg2": "4 Zn (2 at 2.78, 1 at 2.81 and 1 at 2.98 Å), 2 Mg at 3.35 Å and 5 Sr (2 at 3.43, 1 at 3.55 and 2 at 3.84 Å) [1 more Mg at 3.76 Å]", "Zn1": "4 Zn at 2.64 Å, 4 Mg (2 at 2.81 and 2 at 3.18 Å) and 4 Sr (2 at 3.40 and 2 at 3.89 Å)", "Zn2": "3 Zn (2 at 2.64 and 1 at 2.77 Å), 4 Mg (1 at 2.73, 2 at 2.78 and 1 at 2.98 Å) and 3 Sr (1 at 3.38 and 2 at 3.45 Å)"}, "lowest_mixture_of_other_formulas": [{"formula": "SrMg2Zn", "space_group": "Cmcm", "share_of_atoms": 0.612, "formation_energy_eV_per_atom": -0.156, "structure_is_from": "Alexandria"}, {"formula": "SrMgZn5", "space_group": "Pnma", "share_of_atoms": 0.357, "formation_energy_eV_per_atom": -0.232, "structure_is_by_analogy": true}, {"formula": "SrZn2", "space_group": "Imma", "share_of_atoms": 0.031, "formation_energy_eV_per_atom": -0.246, "structure_is_from": "the Materials Project"}], "energy_above_that_mixture_meV_per_atom": 25}, "notes_on_the_results": {"notes": ["No lower state came from starting with parallel spins."]}, "run_times": {"relaxation_and_ground_state": ["The learned potential PET-MAD, first guess at the structure, which DFT may not use (14 atoms): 10 s on 4 vCPUs (AMD EPYC).", "r²SCAN single point, 4 runs (14 atoms): from 17 s (96 k-points, light settings) to 37 s (96 k-points, spin-polarised, light settings) on 4 vCPUs (AMD EPYC), summing to 1.9 min.", "r²SCAN single point (14 atoms, 288 k-points): 9 s on 16 vCPUs (AMD EPYC).", "r²SCAN relaxation, 2 runs (14 atoms): 16 s (135 k-points, 5 steps) and 19 s (288 k-points, 4 steps) on 16 vCPUs (AMD EPYC).", "r²SCAN single point with band energies (14 atoms, 135 k-points, bands at 126 k-points): 22 s on 16 vCPUs (AMD EPYC).", "Together these used 26 vCPU-minutes."]}}